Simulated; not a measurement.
{"film": "amorphous Al₃O₃N", "guest": "Bi", "method": "Plane-wave PAW DFT in our DFT code, at Γ, in fixed periodic cells with one added atom of the guest. Many starts were proposed by a learned potential, and r²SCAN found every structure here, with a cutoff of 330 eV, coarse grids and a held total spin. Energies are single points at those structures, with a free spin and the program's search for lower electronic states, in r²SCAN, r²SCAN+rVV10 and PBEsol at 570 eV, and in HSE06 and DD-PBE0 at 510 eV. (The cutoffs are smooth, and the program's warnings quote their upper ends, 10% higher.) Another method may prefer another site, spin or path than r²SCAN's. DD-PBE0 is PBE0 with 1/ε∞ of exact exchange, here 0.31. A full shell with a wide gap was tested for a magnetic state only in r²SCAN. There is no spin–orbit coupling, and no thermal or zero-point term. A cell's highest filled and lowest empty Kohn–Sham levels are given where they lie at the guest, shifted for its images, which can put them outside the gap.", "cells": "The film is modelled by 6 periodic cells, with no surface, which were chosen from 12 for a low energy and a wide gap. First the learned potential PET-MAD-S 1.6 quenched them from the melt at a median rate of about 60 K/ps, with springs to keep hot anions from pairing. r²SCAN, in an earlier build of our DFT code, then aged each by keeping whichever of over 100 local disturbances lowered it, and r²SCAN+rVV10 relaxed it to zero stress. This record uses 2 of them.", "check_against_measurements": "We found no measured energy of solution or charge level to check these against. Ten ions' bonds in silica, two silicate glasses and As₂Se₃ were a mean of 3.7% from those in X-ray absorption, and mostly too long, which missed our mark of 3%. The measured ions have compensating charges nearby, which these lack, and six are in a glass of another composition.", "known_errors": "Cells scatter by a median 0.14 eV, and in 10 trials another seed's first search moved the stablest energy by a mean of 0.15 eV (each about 6% of a typical one), and at worst by 0.65 eV. In cells four times as large, 9 energies at charge +1 moved by a mean of 0.02 eV (about 1%), 16 at +2 by 0.10 eV (2%), and 10 at higher charges by 0.25 eV (5%), and at worst by 0.53 eV. About a tenth of charged sites have a potential that is centred away from the guest, and can be further off. VASP's r²SCAN, at the same structures, differed from 21 energies of solution by a mean of 0.04 eV (1.5%). A search twice as hard found a site over 0.1 eV lower for 16 of 81 charges, and ended that much higher for 3. Real films have rarer and deeper sites, and other defects, than a few small cells do, and their density may differ.", "film_alone": {"atoms_in_a_cell": {"Al": 48, "N": 16, "O": 48}, "density_g_per_cm3": 3.19, "r²SCAN_permittivity_at_Γ_as_a_median_of_three_cells": {"static": 8.93, "optical": 3.19}, "gap_at_Γ_eV": {"r²SCAN": 3.8, "r²SCAN+rVV10": 3.74, "PBEsol": 3.14, "HSE06": 4.7, "DD-PBE0": 5.99}}, "definitions": "An energy of solution is that of moving one atom from its own crystal (rhombohedral Bi, relaxed in each semilocal method on a dense mesh), or from the vacuum, to the lowest site found in a cell. Any electrons go to or from the middle of that method's gap. A real contact sets another Fermi level, and each eV higher adds the charge × 1 eV, so a negative energy needn't mean that the metal dissolves. A charge is the whole cell's, and needn't be the guest's oxidation state. Its images are corrected by Kumagai and Oba's scheme. Charges from −1 to +4 were tried. A learned potential relaxed over 100 starts in a cell, in its voids and its bonds, and at each charge r²SCAN relaxed the lowest few and some others. The guest replaces no atom, so a slow reaction with the film could end lower. A charge has values only if r²SCAN leaves no loose electron, hole or spin in the film in at least half of the cells, though the film's own bonds may take up or give a pair of electrons. A level under 0 or over the gap lies in a band. Two of the film's atoms count as bonded up to 0.33 Å over their covalent radii's sum, unless both are Si, Ge, B or P and they share two or more N, O or C neighbours. A bond is listed as broken or made only if their distance also changes by over 0.5 Å, and a metal's contacts with metals, Si or Ge aren't listed.", "stablest_charge_at_mid-gap": {"r²SCAN": "+1", "r²SCAN+rVV10": "+1", "PBEsol": "+3", "HSE06": "+3", "DD-PBE0": "+3"}, "its_mean_energy_of_solution_eV": {"from_its_crystal": {"r²SCAN": 3.73, "r²SCAN+rVV10": 3.43, "PBEsol": 3.01}, "from_the_free_atom": {"r²SCAN": 1.45, "r²SCAN+rVV10": 0.88, "PBEsol": 0.11, "HSE06": 1.05, "DD-PBE0": 0.86}}, "references'_moments_μB": {"the_free_atom": 3.0}, "mean_charge_levels_over_the_valence_edge_eV": {"r²SCAN": {"+4/+3": -0.52, "+3/+1": 1.82, "+1/−1": 2.64}, "r²SCAN+rVV10": {"+4/+3": -0.52, "+3/+1": 1.83, "+1/0": 2.62, "0/−1": 2.64}, "PBEsol": {"+4/+3": -0.79, "+3/+1": 1.64, "+1/−1": 2.41}, "HSE06": {"+4/+3": 0.05, "+3/+1": 2.45, "+1/−1": 3.32}, "DD-PBE0": {"+4/+3": 0.75, "+3/+1": 3.13, "+1/−1": 4.03}}, "methods_agree_on": {"the_stablest_charge": false, "the_sign_from_its_crystal": true, "the_sign_from_the_free_atom": true}, "by_charge": {"−1": {"mean_from_its_crystal_eV": {"r²SCAN": 5.21, "r²SCAN+rVV10": 4.95, "PBEsol": 4.82}, "mean_from_the_free_atom_eV": {"r²SCAN": 2.93, "r²SCAN+rVV10": 2.41, "PBEsol": 1.92, "HSE06": 3.17, "DD-PBE0": 3.21}, "r²SCAN_lowest_sites": {"cell 1": {"from_its_crystal_eV": 5.49, "charge_correction_in_that_eV": 0.21, "film's_bonds_changed": {"broken": {"Al–N": 2, "Al–O": 2}, "made": {"Al–O": 2, "Al–N": 1}}, "neighbours_Å": "N 2.35, O 2.48, Al 2.62, Al 3.00", "guest's_Bader_charge_e": -0.7, "cell's_moment_μB": 0, "highest_filled_level": {"over_the_film's_valence_edge_eV": 2.25, "share_on_the_guest": 0.43}, "atoms_within_3.6_Å_of_the_guest_xyz": "N -0.64 2.01 -1.04; O 0.93 -2.29 -0.13; Al -0.41 -1.06 -2.36; Al 1.02 2.59 -0.71; Al -2.02 2.08 0.08; Al -0.73 -2.83 -0.10; Al 2.97 0.28 0.30; O -0.34 -0.10 3.05; O -1.60 2.22 1.79; Al 2.09 -2.15 -1.41; Al -0.85 1.58 -2.80; N -1.54 -2.47 1.63; N 2.49 0.77 2.09; N -1.57 -2.38 -1.82; N 2.79 1.96 -0.43; Al -1.83 0.82 2.82; O 0.96 3.19 0.97; N 1.28 -1.44 -2.96; O 3.30 -0.99 -0.91"}, "cell 2": {"from_its_crystal_eV": 4.93, "charge_correction_in_that_eV": 0.16, "film's_bonds_changed": {"broken": {"Al–O": 5, "Al–N": 1}, "made": {"Al–O": 5}}, "neighbours_Å": "N 2.47, O 2.56, Al 2.67, Al 2.75", "guest's_Bader_charge_e": -0.76, "cell's_moment_μB": 0, "highest_filled_level": {"over_the_film's_valence_edge_eV": 2.34, "share_on_the_guest": 0.4}, "atoms_within_3.6_Å_of_the_guest_xyz": "N 1.37 -1.31 -1.58; O -2.35 0.16 0.99; Al 1.51 -0.73 2.08; Al -2.43 -1.26 -0.27; Al 0.06 -2.57 -1.22; Al 1.03 0.18 -2.67; Al -1.60 -0.16 2.55; O 1.64 2.69 0.21; N 0.71 2.00 -2.35; O -1.57 -2.13 -1.90; O 0.08 -0.45 3.23; O -0.83 2.86 1.73; Al -0.90 2.77 -1.86; Al 2.70 1.88 1.31; O -0.64 -3.47 0.24; N 3.21 0.11 1.52"}}}, "0": {"mean_from_its_crystal_eV": {"r²SCAN": 4.48, "r²SCAN+rVV10": 4.18, "PBEsol": 4.0}, "mean_from_the_free_atom_eV": {"r²SCAN": 2.2, "r²SCAN+rVV10": 1.63, "PBEsol": 1.09, "HSE06": 2.3, "DD-PBE0": 2.3}, "r²SCAN_lowest_sites": {"cell 1": {"from_its_crystal_eV": 4.79, "film's_bonds_changed": {"broken": {"Al–N": 2, "Al–O": 1}, "made": {"Al–O": 2}}, "neighbours_Å": "N 2.24, Al 2.66, Al 2.86, Al 2.93, Al 3.05", "guest's_Bader_charge_e": -0.05, "cell's_moment_μB": 1.0, "guest's_Hirshfeld_moment_μB": 0.47, "highest_filled_level": {"over_the_film's_valence_edge_eV": 1.84, "share_on_the_guest": 0.4}, "lowest_empty_level": {"over_the_film's_valence_edge_eV": 3.07, "share_on_the_guest": 0.41}, "atoms_within_3.6_Å_of_the_guest_xyz": "N -0.26 2.10 0.74; Al 2.19 -0.11 -1.51; O 0.78 -1.87 1.89; Al -0.65 -0.30 -2.77; O -1.66 -1.07 2.12; O -2.20 0.01 -1.91; Al -0.85 -2.47 1.33; O 1.26 0.73 2.60; O 1.00 0.42 -2.83; Al -0.12 -0.53 3.00; O 2.34 1.78 -1.12; O -0.64 -3.06 -0.38; Al 1.11 2.36 1.91; Al -1.61 2.23 2.06; Al -0.19 3.54 -0.39; O 2.25 -1.95 -2.03"}, "cell 2": {"from_its_crystal_eV": 4.17, "film's_bonds_changed": {"broken": {"Al–O": 5, "Al–N": 1}, "made": {"Al–O": 5}}, "neighbours_Å": "O 2.38, N 2.47, Al 2.73", "guest's_Bader_charge_e": -0.07, "cell's_moment_μB": 1.0, "guest's_Hirshfeld_moment_μB": 0.48, "highest_filled_level": {"over_the_film's_valence_edge_eV": 2.06, "share_on_the_guest": 0.42}, "lowest_empty_level": {"over_the_film's_valence_edge_eV": 3.28, "share_on_the_guest": 0.41}, "atoms_within_3.6_Å_of_the_guest_xyz": "O -2.19 -0.22 0.90; N 1.27 -1.40 -1.59; Al 1.47 -0.85 2.14; Al 0.90 0.06 -2.72; O 1.50 2.54 0.17; Al -0.01 -2.68 -1.27; Al -2.66 -1.49 -0.33; N 0.56 1.87 -2.38; Al -1.69 -0.37 2.58; O -1.67 -2.12 -1.84; O -0.03 -0.62 3.23; O -0.95 2.72 1.65; Al 2.59 1.77 1.29; Al -1.05 2.67 -1.90; N 3.13 0.02 1.48; O 1.36 1.88 2.58; O -0.76 -3.45 0.23"}}}, "+1": {"mean_from_its_crystal_eV": {"r²SCAN": 3.73, "r²SCAN+rVV10": 3.43, "PBEsol": 3.15}, "mean_from_the_free_atom_eV": {"r²SCAN": 1.45, "r²SCAN+rVV10": 0.88, "PBEsol": 0.24, "HSE06": 1.24, "DD-PBE0": 1.14}, "r²SCAN_lowest_sites": {"cell 1": {"from_its_crystal_eV": 4.05, "charge_correction_in_that_eV": 0.06, "film's_bonds_changed": {"broken": {"Al–N": 2, "Al–O": 3}, "made": {"Al–O": 4, "Al–N": 1}}, "neighbours_Å": "O 2.20, N 2.31, O 2.62, Al 2.91", "guest's_Bader_charge_e": 0.56, "cell's_moment_μB": 0, "highest_filled_level": {"over_the_film's_valence_edge_eV": 1.49, "share_on_the_guest": 0.44}, "atoms_within_3.6_Å_of_the_guest_xyz": "O 0.66 -2.02 -0.58; N -0.70 1.60 -1.51; O -0.44 0.05 2.58; Al -0.97 -2.66 -0.47; Al 2.88 0.41 -0.08; Al 0.87 2.52 -1.25; Al -2.12 2.05 -0.50; O -1.67 2.19 1.22; N 2.35 0.96 1.67; N -1.74 -2.43 1.29; Al -2.00 0.92 2.40; O 0.76 3.17 0.45; Al 1.91 -2.01 -1.79; N -1.81 -2.01 -2.05; Al -0.69 -1.81 2.81; Al 1.06 0.97 3.14; O 3.12 -0.92 -1.21; N 2.66 2.03 -0.94"}, "cell 2": {"from_its_crystal_eV": 3.41, "charge_correction_in_that_eV": 0.22, "film's_bonds_changed": {"broken": {"Al–O": 6, "Al–N": 1}, "made": {"Al–O": 6}}, "neighbours_Å": "O 2.23, N 2.42, O 2.60, Al 2.79", "guest's_Bader_charge_e": 0.55, "cell's_moment_μB": 0, "highest_filled_level": {"over_the_film's_valence_edge_eV": 0.99, "share_on_the_guest": 0.4}, "lowest_empty_level": {"over_the_film's_valence_edge_eV": 3.33, "share_on_the_guest": 0.32}, "atoms_within_3.6_Å_of_the_guest_xyz": "O -1.93 -0.79 0.78; N 1.07 -1.55 -1.51; O 1.35 2.22 0.10; Al 1.43 -1.06 2.15; Al 0.77 -0.16 -2.78; N 0.44 1.65 -2.45; O -1.06 2.45 1.56; Al -1.75 -0.69 2.54; Al 2.51 1.57 1.26; Al -0.13 -2.93 -1.33; O 1.25 1.67 2.52; O -0.11 -0.86 3.20; Al -1.18 2.44 -1.96; Al -2.80 -1.84 -0.39; N 3.05 -0.17 1.44; Al 1.91 2.38 -1.60; O -1.75 -2.30 -1.87; Al 0.15 3.40 0.67"}}}, "+2": {"mean_from_its_crystal_eV": {"r²SCAN": 4.08, "r²SCAN+rVV10": 3.73, "PBEsol": 3.4}, "mean_from_the_free_atom_eV": {"r²SCAN": 1.8, "r²SCAN+rVV10": 1.18, "PBEsol": 0.49, "HSE06": 1.48, "DD-PBE0": 1.35}, "r²SCAN_lowest_sites": {"cell 1": {"from_its_crystal_eV": 4.33, "charge_correction_in_that_eV": 0.56, "film's_bonds_changed": {"broken": {"Al–N": 1, "Al–O": 4}, "made": {"Al–O": 4}}, "neighbours_Å": "N 2.12, O 2.28, Al 3.04", "guest's_Bader_charge_e": 1.2, "cell's_moment_μB": 1.0, "guest's_Hirshfeld_moment_μB": 0.58, "highest_filled_level": {"over_the_film's_valence_edge_eV": 1.1, "share_on_the_guest": 0.5}, "lowest_empty_level": {"over_the_film's_valence_edge_eV": 2.43, "share_on_the_guest": 0.48}, "atoms_within_3.6_Å_of_the_guest_xyz": "N -0.35 1.92 0.85; O -1.52 -1.08 1.30; O -2.11 -0.35 -1.88; O 2.24 1.32 -1.19; O 0.84 0.16 -2.78; O 0.95 -2.16 1.82; Al -0.70 -0.67 -2.89; Al -0.75 -2.66 1.28; Al 0.88 2.05 2.17; O 1.35 0.44 2.82; O -0.55 -3.22 -0.45; Al 2.46 -0.28 -2.18; Al -0.27 3.36 -0.30; Al -1.82 2.07 2.04; O -3.14 1.16 1.26"}, "cell 2": {"from_its_crystal_eV": 3.84, "charge_correction_in_that_eV": 0.67, "film's_bonds_changed": {"broken": {"Al–O": 7, "Al–N": 1}, "made": {"Al–O": 6}}, "neighbours_Å": "N 2.26, O 2.36, O 2.46, O 2.47, O 2.72", "guest's_Bader_charge_e": 1.27, "cell's_moment_μB": 1.0, "guest's_Hirshfeld_moment_μB": 0.53, "highest_filled_level": {"over_the_film's_valence_edge_eV": 1.51, "share_on_the_guest": 0.47}, "lowest_empty_level": {"over_the_film's_valence_edge_eV": 2.79, "share_on_the_guest": 0.46}, "atoms_within_3.6_Å_of_the_guest_xyz": "N 0.77 -2.13 0.11; O 1.74 0.03 1.60; O -2.01 1.35 -0.40; O 0.02 2.45 0.25; O -1.57 -0.75 -2.09; Al 0.33 2.39 -1.55; Al 1.53 -1.74 1.77; O 1.82 1.62 -1.71; Al -2.97 -0.09 -0.41; O -0.13 -1.33 2.76; N -2.48 -1.81 0.30; Al 1.91 -2.17 -1.33; Al -1.76 -1.81 2.11; Al 1.65 1.53 2.48; Al -1.80 2.79 0.65; Al -1.80 -2.45 -1.60; O 0.89 -1.87 -2.80; O -0.75 1.96 -2.87; O 3.24 -0.93 -1.17"}}}, "+3": {"mean_from_its_crystal_eV": {"r²SCAN": 3.89, "r²SCAN+rVV10": 3.52, "PBEsol": 3.01}, "mean_from_the_free_atom_eV": {"r²SCAN": 1.61, "r²SCAN+rVV10": 0.97, "PBEsol": 0.11, "HSE06": 1.05, "DD-PBE0": 0.86}, "r²SCAN_lowest_sites": {"cell 1": {"from_its_crystal_eV": 4.28, "charge_correction_in_that_eV": 1.35, "film's_bonds_changed": {"broken": {"Al–N": 1, "Al–O": 5}, "made": {"Al–O": 4}}, "neighbours_Å": "N 2.12, O 2.17, O 2.27", "guest's_Bader_charge_e": 1.81, "cell's_moment_μB": 0, "lowest_empty_level": {"over_the_film's_valence_edge_eV": 2.49, "share_on_the_guest": 0.43}, "atoms_within_3.6_Å_of_the_guest_xyz": "N -0.26 1.96 0.75; O -1.39 -1.03 1.31; O -1.59 -0.39 -1.57; O 1.07 -2.05 1.70; O 0.98 0.27 -2.72; O 1.46 0.49 2.50; Al -0.61 -2.63 1.25; O 2.43 1.39 -1.17; Al -0.49 -0.61 -2.96; Al 1.05 2.16 2.02; O -0.41 -3.15 -0.49; Al -1.67 2.15 2.04; Al 2.65 -0.20 -2.21; O -2.98 1.24 1.25; Al -0.17 3.45 -0.35; Al -3.15 -0.56 1.54; Al 1.02 -1.14 3.25"}, "cell 2": {"from_its_crystal_eV": 3.51, "charge_correction_in_that_eV": 1.48, "film's_bonds_changed": {"broken": {"Al–O": 8, "Al–N": 1}, "made": {"Al–O": 7}}, "neighbours_Å": "O 2.21, N 2.25, O 2.27, O 2.46, O 2.54, O 2.61", "guest's_Bader_charge_e": 1.89, "cell's_moment_μB": 0, "atoms_within_3.6_Å_of_the_guest_xyz": "O -1.95 0.79 0.67; N 0.51 -2.16 0.38; O 1.41 0.03 1.78; O -0.23 2.42 0.37; O 1.55 1.44 -1.42; O -1.74 -0.85 -1.75; Al 0.20 2.48 -1.38; Al 1.26 -1.75 2.05; Al 1.75 -2.27 -1.02; O 0.75 -1.88 -2.48; Al -3.19 -0.28 0.02; O -0.96 1.83 -2.51; O -0.40 -1.31 2.97; O 3.03 -0.99 -0.86; Al -1.27 0.17 -3.16; Al -1.92 2.61 1.10; N -2.73 -1.98 0.64; Al 1.41 1.48 2.76; Al -1.98 -2.59 -1.17; Al 2.96 0.55 -1.80"}}}, "+4": {"mean_from_its_crystal_eV": {"r²SCAN": 6.31, "r²SCAN+rVV10": 5.91, "PBEsol": 5.38}, "mean_from_the_free_atom_eV": {"r²SCAN": 4.03, "r²SCAN+rVV10": 3.36, "PBEsol": 2.47, "HSE06": 3.35, "DD-PBE0": 3.11}, "r²SCAN_lowest_sites": {"cell 1": {"from_its_crystal_eV": 6.24, "charge_correction_in_that_eV": 2.19, "film's_bonds_changed": {"broken": {"Al–N": 2, "Al–O": 5}, "made": {"Al–O": 4}}, "neighbours_Å": "N 2.12, O 2.17, O 2.26", "guest's_Bader_charge_e": 1.82, "cell's_moment_μB": 1.0, "atoms_within_3.6_Å_of_the_guest_xyz": "N -0.24 1.97 0.74; O -1.38 -1.01 1.33; O -1.60 -0.36 -1.56; O 1.08 -2.03 1.72; O 0.97 0.31 -2.73; O 1.48 0.52 2.49; Al -0.62 -2.61 1.28; Al -0.51 -0.57 -2.95; O 2.44 1.41 -1.17; Al 1.07 2.19 2.00; O -0.43 -3.13 -0.46; Al -1.65 2.15 2.01; Al 2.62 -0.15 -2.20; O -2.97 1.24 1.24; Al -0.16 3.46 -0.37; Al -3.14 -0.56 1.55; Al 1.02 -1.10 3.25"}, "cell 2": {"from_its_crystal_eV": 6.39, "charge_correction_in_that_eV": 2.88, "film's_bonds_changed": {"broken": {"Al–O": 7, "Al–N": 1}, "made": {"Al–O": 5}}, "neighbours_Å": "O 2.18, O 2.24, N 2.31, O 2.33, O 2.38, O 2.63", "guest's_Bader_charge_e": 2.04, "cell's_moment_μB": 1.0, "guest's_Hirshfeld_moment_μB": 0.1, "lowest_empty_level": {"over_the_film's_valence_edge_eV": -0.81, "share_on_the_guest": 0.12}, "atoms_within_3.6_Å_of_the_guest_xyz": "O -1.96 0.91 0.30; O 1.53 0.05 1.63; N 0.73 -2.18 0.24; O 1.43 1.12 -1.46; O -0.11 2.36 0.26; O -1.60 -0.80 -1.92; Al 0.26 2.41 -1.51; Al 1.39 -1.74 1.95; O -0.29 -1.29 2.75; Al -3.16 -0.28 -0.14; Al 1.87 -2.27 -1.24; N -2.59 -1.95 0.47; O 0.80 -1.92 -2.64; Al 1.50 1.49 2.63; Al -1.89 2.67 0.90; O -0.90 1.86 -2.68; O 3.16 -1.05 -1.03; Al -1.92 -2.52 -1.49; Al -1.93 -1.92 2.28; Al -1.19 0.20 -3.35"}}}}, "doubts": ["Some of these results are doubtful; see the notes after them."], "notes_on_the_results": {"doubts": ["At charge −1 in cell 1, the film ends 0.15 eV lower in r²SCAN once the guest is taken out again, and that gain isn't counted.", "At charge +4 in cell 1, in r²SCAN, r²SCAN+rVV10 and PBEsol, a hole lies in the film, or in a new bond between its anions.", "At charge +4 in cell 1, in HSE06 and DD-PBE0, much of the spin lies in the film, away from the guest."]}, "run_times": ["the guest's starting places, by geometry alone, 2 runs: 6 s each on 4 vCPUs (AMD EPYC 9755).", "relaxations with a learned potential, and not DFT, 24 runs (113 atoms): 6 to 19 s each on one shared H100.", "relaxations at each charge, in r²SCAN at the searches' cutoff, in our DFT code, 2 runs (113 atoms): 135 to 139 s each on one H100.", "single points in r²SCAN, then r²SCAN+rVV10, then PBEsol, with the search for lower states, in our DFT code, 14 runs (112 to 113 atoms): 37 to 266 s each on 8 vCPUs (AMD EPYC, AMD EPYC 9755).", "single points in HSE06, then DD-PBE0, with the search for lower states, in our DFT code, 2 runs (112 atoms): 12 to 13 s each on one H200.", "single points in HSE06, then DD-PBE0, with the search for lower states, in our DFT code, 12 runs (113 atoms): 19 to 52 s each on one H100.", "relaxations of the film with the guest taken out, in r²SCAN at the searches' cutoff, in our DFT code, 2 runs (112 atoms): 440 to 455 s each on 4 vCPUs (AMD EPYC 9755).", "single points in r²SCAN, with the search for lower states, in our DFT code, 2 runs (112 atoms): 298 to 328 s each on 8 vCPUs (AMD EPYC 9755).", "the free atom in r²SCAN, in our DFT code (1 atoms): 50 s on 8 vCPUs (AMD EPYC).", "the free atom in r²SCAN+rVV10, in our DFT code (1 atoms): 84 s on 8 vCPUs (AMD EPYC).", "the free atom in PBEsol, in our DFT code (1 atoms): 26 s on 8 vCPUs (AMD EPYC).", "the free atom in HSE06, in our DFT code (1 atoms): 40 s on 8 vCPUs (AMD EPYC).", "the free atom in DD-PBE0, in our DFT code (1 atoms): 39 s on 8 vCPUs (AMD EPYC 9755).", "the guest's own crystal, relaxed in r²SCAN, in our DFT code (2 atoms): 26 s on 8 vCPUs (AMD EPYC).", "the guest's own crystal, relaxed in r²SCAN+rVV10, in our DFT code (2 atoms): 35 s on 8 vCPUs (AMD EPYC).", "the guest's own crystal, relaxed in PBEsol, in our DFT code (2 atoms): 16 s on 8 vCPUs (AMD EPYC)."]}